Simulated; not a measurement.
{"formula": "LiBi", "space_group": "P4/mmm", "property": "Bader charges", "method": {"name": "r²SCAN, with Bader's analysis of the density", "program": "our DFT code", "known_error": "In our tests on over 100 crystals, our DFT code's and VASP's mean charges of an element differed by 0.01 e in the median, and by about 0.3 e at most, in perchlorates, where our DFT code's match a calculation with all the electrons."}, "notes": ["A Bader charge is not an oxidation state: in a salt it's usually smaller, and in an alloy it also counts how the atoms share the space.", "Our own script averages the atoms' charges, and gives any maximum of the density on a bond between two like atoms of a non-metal or metalloid to those atoms.", "Electrons between the atoms, as in an electride, count as an atom's unless the density has a maximum there.", "The values leave out spin–orbit coupling."], "caution": "The crystal's structure or ground state is in some doubt; see the notes after the results.", "values": {"mean_charges_e": {"Li": 0.88, "Bi": -0.88}, "mean_basin_volumes_Å3": {"Li": 4.3, "Bi": 43.5}}, "structure": {"cell": {"a": 3.33, "c": 4.31}, "sites": [["Li", "1a", 0, 0, 0], ["Bi", "1d", 0.5, 0.5, 0.5]], "relaxed_in": "r²SCAN", "starting_structure": "a calculated one from the Materials Project"}, "ground_state": {"method": "r²SCAN", "program": "our DFT code", "energy_above_hull_meV_per_atom": 17, "magnetic_order": "none"}, "notes_on_the_results": {"notes": ["The remaining notes are on the crystal's structure and ground state.", "Learned potentials relaxed some other structures of this formula and put them higher, and DFT didn't calculate them, so one may still be lower."]}, "run_times": {"this_property": ["Our DFT code, r²SCAN single point with Bader charges (2 atoms, 4,312 k-points): 8 s on 4 vCPUs (AMD EPYC)."]}}